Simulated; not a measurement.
{"formula": "FeCr2Te4", "space_group": "C2/m", "property": "orbital make-up of the electronic states", "method": {"name": "r²SCAN, with Löwdin's projections of the states", "program": "our DFT code", "known_error": "In our tests on 61 crystals, our DFT code and VASP agreed within 0.05 eV on a centre and 1 point on a share nine times in ten, but another choice of orbitals often changes a share by 10 to 60% of itself, and typically moves a centre by 0.1 eV, or by 0.3 for an early metal's d and 0.7 for a metal's p."}, "notes": ["Our DFT code projects the states on free atoms' orbitals, made orthogonal by Löwdin's method, and our own script averages over energy, so counts and shares are approximate.", "A shell's centre is the mean energy of the middle 80% of its filled states, over all its element's atoms, and its marks are the means around their 10% and 90% points. Its count includes its share of the bonds, so a formally empty shell has one too.", "Energies are from the Fermi level, and states are counted down to −12 eV, or −17 for Cr 3d, Te 5s and Te 5p. A shell may have gaps between its marks, so its centre is a mean and needn't be a level. Weight in a distant band can pull a mark far out, and the centre too.", "Densities of states are of both spins, and are converged to about 5%, except beside narrow peaks and in dips. Those at the Fermi level are averaged over about 0.1 eV, so beside a steep edge they take in its tail.", "The rest of the states lies in shells that aren't named, such as most elements' outer s, or in no orbital, as between the atoms. Most metals' empty p shells aren't projected on, so their neighbours' counts and shares take in part of that weight.", "These states are calculated without spin–orbit coupling, which would split Te 5p.", "The remaining notes are on the crystal's structure and ground state.", "r²SCAN can give a metal moments that are too large, or that the real one lacks, and can choose the wrong order."], "values": {"filled_shells": {"Fe 3d": {"electrons_per_atom": 6.6, "centre_eV": -3.4, "lower_mark_eV": -4.9, "upper_mark_eV": -0.8}, "Cr 3d": {"electrons_per_atom": 4.9, "centre_eV": -2.5, "lower_mark_eV": -4.5, "upper_mark_eV": -1.4}, "Te 5s": {"electrons_per_atom": 1.8, "centre_eV": -11.68, "lower_mark_eV": -12.5, "upper_mark_eV": -8.9}, "Te 5p": {"electrons_per_atom": 4.5, "centre_eV": -3.32, "lower_mark_eV": -5.4, "upper_mark_eV": -1.2}}, "states_at_the_fermi_level_per_eV_per_atom": 0.3, "mean_states_per_eV_per_atom_in_ranges_from_the_fermi_level": {"−1.5 to 0 eV": 0.49, "−0.3 to 0 eV": 0.21, "0 to 0.3 eV": 0.42, "0 to 1.5 eV": 0.67}, "shares_at_the_fermi_level_percent": {"Fe 3d": 54, "Te 5p": 25, "Cr 3d": 15, "Te 5s": 2, "the rest": 5}, "states_at_the_fermi_level_per_eV_per_atom_of_its_element": {"Fe 3d": 1.13, "Cr 3d": 0.16, "Te 5s": 0.008, "Te 5p": 0.13}}, "structure": {"cell": {"a": 13.921, "b": 4.091, "c": 6.973, "beta": 120.54}, "sites": [["Fe", "2a", 0, 0, 0], ["Cr", "4i", 0.2518, 0, 0.2612], ["Te", "4i", 0.1256, 0, 0.4597], ["Te", "4i", 0.3718, 0, 0.0381]], "relaxed_in": "r²SCAN", "starting_structure": "a calculated one from the Materials Cloud three-dimensional crystals database, as copied in the data set Massive Atomic Diversity"}, "ground_state": {"method": "r²SCAN", "program": "our DFT code", "energy_above_hull_meV_per_atom": 52, "magnetic_order": "ferromagnetic"}, "notes_on_the_results": {"notes": ["Within 1.5 eV of the Fermi level the density of states, per eV and atom and averaged over about 0.1 eV, is highest (0.90) at the upper end of that range. Within 1.5 eV of the Fermi level it is lowest (0.18) at −0.20 eV."]}, "run_times": {"this_property": ["Our DFT code, r²SCAN single point with density of states (7 atoms, 486 k-points, 3,179-point k-mesh for the density of states, spin-polarised): 1.8 min on 16 vCPUs (AMD EPYC)."]}}